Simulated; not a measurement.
{"formula": "Sc4As3", "space_group": "I-43d", "property": "Bader charges", "method": {"name": "r²SCAN, with Bader's analysis of the density", "program": "our DFT code", "known_error": "In our tests on over 100 crystals, our DFT code's and VASP's mean charges of an element differed by 0.01 e in the median, and by about 0.3 e at most, in perchlorates, where our DFT code's match a calculation with all the electrons."}, "notes": ["A Bader charge is not an oxidation state: in a salt it's usually smaller, and in an alloy it also counts how the atoms share the space.", "Our own script averages the atoms' charges, and gives any maximum of the density on a bond between two like atoms of a non-metal or metalloid to those atoms.", "Electrons between the atoms, as in an electride, count as an atom's unless the density has a maximum there."], "caution": "The crystal's structure or ground state is in some doubt; see the notes after the results.", "structure": {"cell": {"a": 8.181}, "sites": [["Sc", "16c", 0.0698, 0.0698, 0.0698], ["As", "12a", 0.375, 0, 0.25]], "relaxed_in": "r²SCAN", "starting_structure": "a calculated one, made by putting other elements into a structure from the Materials Project or the Crystallography Open Database and relaxing it with the learned potential PET-OMat"}, "values": {"mean_charges_e": {"Sc": 1.47, "As": -1.96}, "mean_basin_volumes_Å3": {"Sc": 12.0, "As": 29.7}}, "ground_state": {"method": "r²SCAN", "program": "our DFT code", "energy_above_hull_meV_per_atom": 46, "magnetic_order": "ferromagnetic"}, "notes_on_the_results": {"notes": ["The remaining notes are on the crystal's structure and ground state.", "DFT often gives a metal weak moments that the real one lacks, so this one's may not be real."]}, "run_times": {"this_property": ["Our DFT code, r²SCAN single point with Bader charges (14 atoms, 7×7×7 k-mesh, spin-polarised): 1.9 min on 4 vCPUs (AMD EPYC)."]}}